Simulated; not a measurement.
{"formula": "Er5Au2Bi", "space_group": "I4/mcm", "property": "surface energy and work function", "of": {"face": "(1 0 1)", "terminations": ["half a plane of Er, with Er at 0.10 Å and Er at 0.20 Å beneath it as cut", "half a plane of Er, with Au at 0.85 Å beneath it as cut"]}, "method": {"name": "r²SCAN on a slab", "program": "our DFT code", "known_error": "In our r²SCAN tests, work functions were 0.2 eV too low on average and up to 0.7 (37 faces of 16 crystals), and five elements' mean surface energies within 21% of measurement; compounds' are untested."}, "notes": ["The surface stress is rough: in our test on one face of a metal, it went from 0.8 to 1.9 N/m with the mesh and the thickness.", "The cut leaves half of one plane on each side, and a face that ends in a whole plane can have very different values.", "The cut breaks 17.2 Er–Er (3.50 to 3.78 Å), 10.7 Er–Au (2.96 to 3.11 Å), 8.2 Er–Bi (3.23 to 3.36 Å) and 1.6 Au–Au (3.14 Å) bonds per nm², for the two new faces together.", "The slab's two sides differ, so its energy and stress are their means, and any pair of numbers is in the order of the terminations.", "The slab is bare and stoichiometric. A learned potential (PET-OMat) chose its cut and starting positions, from which r²SCAN relaxed it, with its middle held. A reconstruction may have been missed, and no other thickness was tried.", "The values leave out spin–orbit coupling.", "The remaining notes are on the crystal's structure and ground state.", "Er is calculated as trivalent, with its 4f electrons held in the core, so their moment and levels are left out. Its PAW file is pslibrary's, regenerated with an added f projector that was set by agreement with VASP.", "The ground state's values with spin–orbit coupling are our DFT code's without it, plus the changes that VASP finds in r²SCAN, since our DFT code can't add it with our PAW files that hold 4f electrons in the core."], "values": {"mean_surface_energy_J_per_m2": 1.24, "work_function_eV": [2.99, 3.15], "mean_tensile_surface_stress_averaged_over_directions_N_per_m": 0.5, "outer_atoms_move_out_from_slab_middle_A": [{"Er": -0.23}, {"Er": -0.35}]}, "structure": {"cell": {"a": 8.022, "c": 12.921}, "sites": [["Er", "4c", 0, 0, 0], ["Er", "16l", 0.154, 0.654, 0.1395], ["Au", "8h", 0.3615, 0.8615, 0], ["Bi", "4a", 0, 0, 0.25]], "relaxed_in": "r²SCAN", "starting_structure": "a calculated one from the Materials Project", "slab": {"atoms": 64, "thickness_A": 13.6, "surface_cell": {"a": 8.6, "b": 14.24, "gamma": 94.5}}}, "ground_state": {"method": "r²SCAN", "program": "our DFT code", "energy_above_hull_meV_per_atom": 12, "magnetic_order_without_4f_moments": "none"}, "notes_on_the_results": {"notes": ["Another cut of this face gives 1.25 J/m², as the mean of its two sides.", "Another cut of this face gives 1.23 J/m²."]}, "run_times": {"this_property": ["The learned potential PET-OMat, first guess at the structure, which DFT may not use (16 atoms): 9 s on 4 vCPUs (AMD EPYC).", "The learned potential PET-OMat, screening and relaxations of candidate slabs, 3 runs (at most 112 atoms): from 59 s (1 face) to 2.8 min (13 faces) on 16 vCPUs (AMD EPYC), summing to 4.8 min.", "Our DFT code, r²SCAN relaxation in a fixed cell, 7 runs (cell with vacuum): from 49 s (32 atoms, 25 k-points, 5 steps) to 8.2 min (64 atoms, 15 k-points, 6 steps) on 16 vCPUs (Intel Xeon), summing to 22 min.", "Our DFT code, r²SCAN single point, 13 runs: from 47 s (16 atoms, 539 k-points) to 19 min (64 atoms, 28 k-points, cell with vacuum) on 16 vCPUs (Intel Xeon), summing to 59 min.", "Together these used 23 vCPU-hours.", "These runs were for 7 cuts of its faces together."]}}